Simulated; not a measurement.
{"series": "AlN with 8 X on cation sites, in a cell of 48 formula units, as a film at -1% strain", "what_changes": "the element X", "about": "These values are gathered from the members' own records, and the series may have further members that aren't given here. A pair of members is compared in the methods that have both. The methods disagree on it if two put it in opposite orders, each by more than any stated margin, and it's otherwise too close to tell if one is within that margin. Signs are counted likewise. A percentage is null where the mean size is within the margin. Agreement between methods doesn't show that they're right.", "quantities": [{"quantity": "the wurtzite phase's gap, in eV", "methods_and_checks": ["DFT, from structures that the learned potential PET-MAD proposed. Each semilocal functional has its own relaxations, and any other method is a single point on those of r²SCAN+rVV10. A film is a bulk cell, strained from its own composition's stress-free wurtzite phase. The gap counts a defect's level. The nearest checks against measurements follow. The HSE06 gap, against AlScN, AlBN, AlYN and ZnMgO films: 12% off on 13 values (mark 10%); the changes are 39% off; 7 of 8 go the right way. This missed our marks."], "members": [{"member": "Sc", "r²SCAN+rVV10": 4.43, "r²SCAN": 4.44, "PBEsol": 3.92, "LDA": 3.9, "HSE06": 5.36}, {"member": "B", "r²SCAN+rVV10": 5.15, "r²SCAN": 5.15, "PBEsol": 4.39, "LDA": 4.63, "HSE06": 5.91}, {"member": "Y", "r²SCAN+rVV10": 3.91, "r²SCAN": 3.94, "PBEsol": 3.28, "LDA": 3.46, "HSE06": 4.68}, {"member": "Gd", "r²SCAN+rVV10": 3.76, "r²SCAN": 3.78, "PBEsol": 3.13, "LDA": 3.28, "HSE06": 4.49}, {"member": "La", "r²SCAN+rVV10": 2.82, "r²SCAN": 2.85, "PBEsol": 2.26, "LDA": 2.36, "HSE06": 3.63}, {"member": "Lu", "r²SCAN+rVV10": 4.22, "r²SCAN": 4.23, "PBEsol": 3.57, "LDA": 3.81, "HSE06": 4.98}, {"member": "In", "r²SCAN+rVV10": 3.46, "r²SCAN": 3.47, "PBEsol": 2.88, "LDA": 3.09, "HSE06": 4.26}], "agreement": {"margin": 0.03, "all methods": {"on_each_member's_sign": {"agree": 7, "disagree": 0}, "on_each_pair's_order": {"agree": 21, "disagree": 0}}, "r²SCAN against r²SCAN+rVV10": {"on_each_member's_sign": {"agree": 7, "disagree": 0}, "on_each_pair's_order": {"agree": 21, "disagree": 0}, "mean_difference": 0.0157, "mean_absolute_difference_as_percent_of_the_mean_size": 0.4, "mean_absolute_difference_in_changes_between_members_as_percent_of_their_mean_size": 1.5}, "PBEsol against r²SCAN+rVV10": {"on_each_member's_sign": {"agree": 7, "disagree": 0}, "on_each_pair's_order": {"agree": 21, "disagree": 0}, "mean_difference": -0.617, "mean_absolute_difference_as_percent_of_the_mean_size": 15.6, "mean_absolute_difference_in_changes_between_members_as_percent_of_their_mean_size": 10.4}, "LDA against r²SCAN+rVV10": {"on_each_member's_sign": {"agree": 7, "disagree": 0}, "on_each_pair's_order": {"agree": 21, "disagree": 0}, "mean_difference": -0.46, "mean_absolute_difference_as_percent_of_the_mean_size": 11.6, "mean_absolute_difference_in_changes_between_members_as_percent_of_their_mean_size": 7.8}, "HSE06 against r²SCAN+rVV10": {"on_each_member's_sign": {"agree": 7, "disagree": 0}, "on_each_pair's_order": {"agree": 21, "disagree": 0}, "mean_difference": 0.794, "mean_absolute_difference_as_percent_of_the_mean_size": 20.0, "mean_absolute_difference_in_changes_between_members_as_percent_of_their_mean_size": 7.9}}}, {"quantity": "the barrier to uniform reversal by the layered hexagonal structure, in meV per formula unit", "methods_and_checks": ["DFT, from structures that the learned potential PET-MAD proposed. Each semilocal functional has its own relaxations, and any other method is a single point on those of r²SCAN+rVV10. A film is a bulk cell, strained from its own composition's stress-free wurtzite phase. A barrier is its top over the starting state, so it leaves out the larger climb from any lower structure on the way. Barriers have no measured values. The nearest checks against measurements follow, for r²SCAN+rVV10. The steepest slope of a uniform reversal's energy against its polarisation, in stress-free cells, against alloy films' coercive fields: 4.0 times as large on 9 values (mark 50%). This missed our marks. In clamped AlScN it's 6 times. Films switch by nuclei and moving walls. That slope's relative changes, against those of coercive fields: the changes are 39% off; 12 of 14 go the right way. This met our marks."], "members": [{"member": "Sc", "r²SCAN+rVV10": 408.0, "r²SCAN": 413.8, "PBEsol": 364.3, "LDA": 368.0, "HSE06": 403.8}, {"member": "B", "r²SCAN+rVV10": 402.9, "r²SCAN": 394.5, "PBEsol": 392.5, "LDA": 410.3, "HSE06": 398.2}, {"member": "Y", "r²SCAN+rVV10": 466.0, "r²SCAN": 466.6, "PBEsol": 422.8, "LDA": 434.9, "HSE06": 456.6}, {"member": "Gd", "r²SCAN+rVV10": 493.3, "r²SCAN": 490.4, "PBEsol": 452.6, "LDA": 468.0, "HSE06": 486.8}, {"member": "La", "r²SCAN+rVV10": 468.1, "r²SCAN": 458.9, "PBEsol": 444.1, "LDA": 459.2, "HSE06": 463.4}, {"member": "Lu", "r²SCAN+rVV10": 456.0, "r²SCAN": 459.3, "PBEsol": 413.8, "LDA": 422.9, "HSE06": 460.2}, {"member": "In", "r²SCAN+rVV10": 585.4, "r²SCAN": 582.8, "PBEsol": 549.7, "LDA": 569.4, "HSE06": 578.4}], "agreement": {"margin": 2.0, "all methods": {"on_each_member's_sign": {"agree": 7, "disagree": 0}, "on_each_pair's_order": {"agree": 17, "disagree": 3, "too_close_to_tell": 1}}, "r²SCAN against r²SCAN+rVV10": {"on_each_member's_sign": {"agree": 7, "disagree": 0}, "on_each_pair's_order": {"agree": 19, "disagree": 1, "too_close_to_tell": 1}, "mean_difference": -1.91, "mean_absolute_difference_as_percent_of_the_mean_size": 1.0, "mean_absolute_difference_in_changes_between_members_as_percent_of_their_mean_size": 9.8}, "PBEsol against r²SCAN+rVV10": {"on_each_member's_sign": {"agree": 7, "disagree": 0}, "on_each_pair's_order": {"agree": 20, "disagree": 1}, "mean_difference": -34.3, "mean_absolute_difference_as_percent_of_the_mean_size": 7.3, "mean_absolute_difference_in_changes_between_members_as_percent_of_their_mean_size": 19.8}, "LDA against r²SCAN+rVV10": {"on_each_member's_sign": {"agree": 7, "disagree": 0}, "on_each_pair's_order": {"agree": 20, "disagree": 1}, "mean_difference": -21.0, "mean_absolute_difference_as_percent_of_the_mean_size": 4.9, "mean_absolute_difference_in_changes_between_members_as_percent_of_their_mean_size": 28.2}, "HSE06 against r²SCAN+rVV10": {"on_each_member's_sign": {"agree": 7, "disagree": 0}, "on_each_pair's_order": {"agree": 20, "disagree": 1}, "mean_difference": -4.61, "mean_absolute_difference_as_percent_of_the_mean_size": 1.2, "mean_absolute_difference_in_changes_between_members_as_percent_of_their_mean_size": 6.6}}}, {"quantity": "the barrier on the lowest free path found, in meV per formula unit", "methods_and_checks": ["DFT, from structures that the learned potential PET-MAD proposed. Each semilocal functional has its own relaxations, and any other method is a single point on those of r²SCAN+rVV10. A film is a bulk cell, strained from its own composition's stress-free wurtzite phase. A barrier is its top over the starting state, so it leaves out the larger climb from any lower structure on the way. On a free path the rows of atoms needn't reverse in step, so its barrier depends on the cell's size. The main method is r²SCAN+rVV10. The other methods have only the saddle that is highest in the main one. Barriers have no measured values. The nearest checks against measurements follow, for r²SCAN+rVV10. The steepest slope of a uniform reversal's energy against its polarisation, in stress-free cells, against alloy films' coercive fields: 4.0 times as large on 9 values (mark 50%). This missed our marks. In clamped AlScN it's 6 times. Films switch by nuclei and moving walls. That slope's relative changes, against those of coercive fields: the changes are 39% off; 12 of 14 go the right way. This met our marks."], "members": [{"member": "Sc", "r²SCAN+rVV10": 83.2, "r²SCAN": 78.9, "PBEsol": 81.5, "LDA": 85.4, "HSE06": 78.8}, {"member": "B", "r²SCAN+rVV10": 84.2, "r²SCAN": 80.2, "PBEsol": 82.2, "LDA": 86.1, "HSE06": 80.3}, {"member": "Y", "r²SCAN+rVV10": 64.1, "r²SCAN": 61.1, "PBEsol": 61.8, "LDA": 64.4, "HSE06": 60.3}, {"member": "Gd", "r²SCAN+rVV10": 65.3, "r²SCAN": 61.0, "PBEsol": 64.4, "LDA": 67.9, "HSE06": 60.6}, {"member": "La", "r²SCAN+rVV10": 48.8, "r²SCAN": 45.7, "PBEsol": 48.3, "LDA": 50.1, "HSE06": 46.0}, {"member": "Lu", "r²SCAN+rVV10": 74.8, "r²SCAN": 69.3, "PBEsol": 74.3, "LDA": 78.6, "HSE06": 66.2}, {"member": "In", "r²SCAN+rVV10": 101.7, "r²SCAN": 96.9, "PBEsol": 98.9, "LDA": 103.7, "HSE06": 97.3}], "agreement": {"margin": 2.0, "all methods": {"on_each_member's_sign": {"agree": 7, "disagree": 0}, "on_each_pair's_order": {"agree": 19, "disagree": 0, "too_close_to_tell": 2}}, "r²SCAN against r²SCAN+rVV10": {"on_each_member's_sign": {"agree": 7, "disagree": 0}, "on_each_pair's_order": {"agree": 19, "disagree": 0, "too_close_to_tell": 2}, "mean_difference": -4.14, "mean_absolute_difference_as_percent_of_the_mean_size": 5.6, "mean_absolute_difference_in_changes_between_members_as_percent_of_their_mean_size": 5.2}, "PBEsol against r²SCAN+rVV10": {"on_each_member's_sign": {"agree": 7, "disagree": 0}, "on_each_pair's_order": {"agree": 19, "disagree": 0, "too_close_to_tell": 2}, "mean_difference": -1.53, "mean_absolute_difference_as_percent_of_the_mean_size": 2.0, "mean_absolute_difference_in_changes_between_members_as_percent_of_their_mean_size": 5.4}, "LDA against r²SCAN+rVV10": {"on_each_member's_sign": {"agree": 7, "disagree": 0}, "on_each_pair's_order": {"agree": 19, "disagree": 0, "too_close_to_tell": 2}, "mean_difference": 2.01, "mean_absolute_difference_as_percent_of_the_mean_size": 2.7, "mean_absolute_difference_in_changes_between_members_as_percent_of_their_mean_size": 6.2}, "HSE06 against r²SCAN+rVV10": {"on_each_member's_sign": {"agree": 7, "disagree": 0}, "on_each_pair's_order": {"agree": 19, "disagree": 0, "too_close_to_tell": 2}, "mean_difference": -4.66, "mean_absolute_difference_as_percent_of_the_mean_size": 6.2, "mean_absolute_difference_in_changes_between_members_as_percent_of_their_mean_size": 9.1}}}, {"quantity": "the polarisation that reverses by the layered hexagonal structure, in μC/cm²", "methods_and_checks": ["DFT, from structures that the learned potential PET-MAD proposed. Each semilocal functional has its own relaxations, and any other method is a single point on those of r²SCAN+rVV10. A film is a bulk cell, strained from its own composition's stress-free wurtzite phase. The nearest checks against measurements follow, for r²SCAN+rVV10. The polarisation, against the remanent one of AlScN, AlBN, AlYN, AlGdN, GaScN and ZnMgO films: 7% off on 15 values (mark 10%); the changes are 37% off; 6 of 6 go the right way. This met our marks."], "members": [{"member": "Sc", "r²SCAN+rVV10": 129.0, "r²SCAN": 128.9, "PBEsol": 128.0, "LDA": 129.8}, {"member": "B", "r²SCAN+rVV10": 147.8, "r²SCAN": 147.4, "PBEsol": 147.1, "LDA": 149.5}, {"member": "Y", "r²SCAN+rVV10": 125.6, "r²SCAN": 125.3, "PBEsol": 124.6, "LDA": 126.5}, {"member": "Gd", "r²SCAN+rVV10": 126.4, "r²SCAN": 126.0, "PBEsol": 125.4, "LDA": 127.5}, {"member": "La", "r²SCAN+rVV10": 126.7, "r²SCAN": 126.2, "PBEsol": 125.8, "LDA": 127.9}, {"member": "Lu", "r²SCAN+rVV10": 127.3, "r²SCAN": 127.0, "PBEsol": 126.4, "LDA": 128.4}, {"member": "In", "r²SCAN+rVV10": 135.1, "r²SCAN": 134.6, "PBEsol": 134.6, "LDA": 137.0}], "agreement": {"margin": 0.3, "all methods": {"on_each_member's_sign": {"agree": 7, "disagree": 0}, "on_each_pair's_order": {"agree": 20, "disagree": 0, "too_close_to_tell": 1}}, "r²SCAN against r²SCAN+rVV10": {"on_each_member's_sign": {"agree": 7, "disagree": 0}, "on_each_pair's_order": {"agree": 20, "disagree": 0, "too_close_to_tell": 1}, "mean_difference": -0.357, "mean_absolute_difference_as_percent_of_the_mean_size": 0.3, "mean_absolute_difference_in_changes_between_members_as_percent_of_their_mean_size": 2.0}, "PBEsol against r²SCAN+rVV10": {"on_each_member's_sign": {"agree": 7, "disagree": 0}, "on_each_pair's_order": {"agree": 20, "disagree": 0, "too_close_to_tell": 1}, "mean_difference": -0.857, "mean_absolute_difference_as_percent_of_the_mean_size": 0.7, "mean_absolute_difference_in_changes_between_members_as_percent_of_their_mean_size": 2.5}, "LDA against r²SCAN+rVV10": {"on_each_member's_sign": {"agree": 7, "disagree": 0}, "on_each_pair's_order": {"agree": 20, "disagree": 0, "too_close_to_tell": 1}, "mean_difference": 1.24, "mean_absolute_difference_as_percent_of_the_mean_size": 0.9, "mean_absolute_difference_in_changes_between_members_as_percent_of_their_mean_size": 5.8}}}]}